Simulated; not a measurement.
{"material": "amorphous Sc₀.₈Y₀.₂O₁.₅ on monolayer MoS₂", "family": "amorphous insulators on monolayer channels", "design": {"channel": "MoS2", "host": "Sc", "guest": "Y", "share": 0.2, "nitrogen": 0}, "what": "one cell of amorphous Sc₀.₈Y₀.₂O₁.₅", "formula": "Sc32Y8O60", "method": "Quenched from the melt with the learned potential PET-MAD, which also gave the vibrations, and relaxed with its cell in r²SCAN (our DFT code). The gap with vibrations is from one snapshot, so its difference from the gap at rest is noisy. A gap is at Γ. It passes over one filled level for every 20 anions, and up to as many empty ones that are spread over fewer than ten atoms. Our DFT code is version 0.2.0, and VASP is version 6.6.1, in our patched build r10. PET-MAD gives forces in two ways, as the gradient of its energy and by a quicker direct prediction, which needn't agree with it. This cell was quenched with the gradient, and the glasses in the method's own check against measurements with the direct forces. The optical permittivity is from r²SCAN in VASP.", "check_against_measurements": {"summary": "This method failed its check, against 20 barriers for holes by photoemission on MoS₂ and WS₂ of one or more layers. A change of insulator was 1.31 eV off (root mean square), where 0.5 was allowed and predicting no change gives 1.28. The values were 1.0 eV off, and the worst, one each of TiO₂ and ZnO, 2.5 eV. Three changes of channel on silica were 0.95 eV off, against 0.57. Six conduction edges by internal photoemission were from 0.4 eV too low to 1.4 eV too high. These figures are from before hydrogen was tethered to the anions in the melt. The channel's gap, which the barrier for electrons subtracts, is unchecked, as are the density, the permittivity and the bonds.", "properties": {}}, "caveats": ["By our own rule, a cell is partly crystallised if its cations' strongest Bragg peak is over half a perfect crystal's. Glassy ones have 0.15 to 0.4 of it, and some lie between.", "The hybrid's gaps of these glasses can miss those of real films by about 2 eV either way. Silica's is 9.9 eV against a measured 8.9 (Afanas'ev and Stesmans, 2000)."], "quench_ps": 13.8, "partly_crystallised": false, "density_g_cm3": 3.939, "optical_permittivity_zz": 4.044, "gap_ev": {"r2scan": 4.322, "hse06": 5.443, "dielectric_dependent_pbe0": 6.168, "dielectric_dependent_pbe0_with_vibrations": 5.9}, "cations": {"Sc": {"anions_around": 5.719, "median_bond_angstrom": 2.085}, "Y": {"anions_around": 6.75, "median_bond_angstrom": 2.339}}, "largest_force_left_ev_angstrom": 0.039, "structure_from_learned_potential": {"lattice_angstrom": [[10.956, 0.0, 0.0], [0.0, 10.956, 0.0], [0.0, 0.0, 10.956]], "sites_fractional": [["O", 0.6327, 0.9606, 0.8373], ["Sc", 0.9272, 0.2563, 0.2372], ["Sc", 0.6885, 0.0871, 0.2298], ["Sc", 0.3272, 0.5692, 0.3516], ["O", 0.253, 0.1659, 0.3911], ["O", 0.897, 0.4958, 0.4851], ["O", 0.0823, 0.057, 0.9644], ["Sc", 0.8862, 0.0989, 0.4982], ["Sc", 0.3665, 0.8218, 0.5017], ["Y", 0.5726, 0.7567, 0.823], ["O", 0.0814, 0.3571, 0.1776], ["O", 0.99, 0.1771, 0.6186], ["Sc", 0.1732, 0.4517, 0.8162], ["Sc", 0.0035, 0.3596, 0.5514], ["O", 0.6061, 0.1617, 0.083], ["O", 0.7415, 0.3736, 0.903], ["O", 0.0052, 0.2543, 0.4006], ["O", 0.3115, 0.9569, 0.3994], ["Sc", 0.3499, 0.6132, 0.6838], ["O", 0.2386, 0.8768, 0.6399], ["Sc", 0.0623, 0.5961, 0.4128], ["Sc", 0.6551, 0.3019, 0.4327], ["O", 0.6048, 0.9308, 0.2056], ["O", 0.1722, 0.0947, 0.7457], ["O", 0.8403, 0.1262, 0.1224], ["Y", 0.4026, 0.5592, 0.9769], ["O", 0.3829, 0.1443, 0.6167], ["Y", 0.5026, 0.0005, 0.0121], ["O", 0.1716, 0.6073, 0.7097], ["Sc", 0.9771, 0.987, 0.1018], ["O", 0.5267, 0.9665, 0.5224], ["O", 0.6343, 0.4691, 0.3773], ["Sc", 0.1834, 0.32, 0.3315], ["O", 0.7668, 0.9988, 0.6008], ["O", 0.57, 0.8029, 0.0224], ["O", 0.7824, 0.185, 0.3625], ["O", 0.3664, 0.6502, 0.1519], ["Sc", 0.6642, 0.8488, 0.5513], ["O", 0.6768, 0.6591, 0.1947], ["O", 0.2192, 0.6966, 0.4693], ["O", 0.1562, 0.5964, 0.2474], ["Y", 0.5862, 0.0943, 0.6876], ["Sc", 0.9653, 0.8388, 0.3475], ["O", 0.9386, 0.6576, 0.2751], ["Y", 0.5848, 0.4006, 0.7695], ["O", 0.1461, 0.44, 0.4662], ["Sc", 0.4484, 0.2841, 0.181], ["O", 0.3762, 0.7129, 0.8448], ["O", 0.9581, 0.2813, 0.9656], ["Sc", 0.9748, 0.713, 0.9082], ["O", 0.099, 0.8847, 0.226], ["O", 0.5063, 0.4154, 0.0762], ["Sc", 0.9133, 0.449, 0.8797], ["O", 0.6468, 0.2663, 0.6049], ["O", 0.3652, 0.0196, 0.8777], ["O", 0.0871, 0.5219, 0.9592], ["O", 0.3441, 0.8987, 0.1472], ["O", 0.8713, 0.5871, 0.0136], ["O", 0.5388, 0.195, 0.3301], ["Sc", 0.3363, 0.1802, 0.7981], ["O", 0.9173, 0.5987, 0.7692], ["O", 0.9695, 0.7272, 0.5118], ["O", 0.587, 0.5712, 0.9015], ["O", 0.0075, 0.8471, 0.7701], ["O", 0.5167, 0.2195, 0.8254], ["Sc", 0.7774, 0.2018, 0.9661], ["Sc", 0.4892, 0.7777, 0.2014], ["Sc", 0.2331, 0.0299, 0.2432], ["Sc", 0.2111, 0.7578, 0.147], ["O", 0.1261, 0.7803, 0.9917], ["Sc", 0.7388, 0.8126, 0.117], ["Y", 0.688, 0.4996, 0.0648], ["O", 0.8594, 0.8567, 0.9769], ["Sc", 0.784, 0.5705, 0.3308], ["O", 0.4576, 0.7129, 0.3728], ["Sc", 0.8231, 0.93, 0.7904], ["O", 0.3674, 0.4625, 0.7927], ["O", 0.011, 0.9752, 0.4627], ["Sc", 0.0069, 0.5247, 0.1391], ["Y", 0.1713, 0.059, 0.5542], ["O", 0.8464, 0.1078, 0.8298], ["Sc", 0.4235, 0.1014, 0.4458], ["O", 0.4008, 0.5243, 0.5252], ["O", 0.7433, 0.7788, 0.7044], ["O", 0.4991, 0.7404, 0.6205], ["O", 0.6651, 0.532, 0.6416], ["O", 0.7226, 0.7027, 0.459], ["O", 0.3097, 0.1705, 0.1324], ["Sc", 0.5631, 0.5932, 0.4995], ["O", 0.0704, 0.1203, 0.1971], ["O", 0.2133, 0.2854, 0.8931], ["O", 0.846, 0.9144, 0.2366], ["Sc", 0.1004, 0.7559, 0.6321], ["Sc", 0.0217, 0.1832, 0.8079], ["Sc", 0.8232, 0.625, 0.6174], ["O", 0.3444, 0.3967, 0.2851], ["Y", 0.1988, 0.9187, 0.8522], ["O", 0.8409, 0.427, 0.2056], ["O", 0.0247, 0.3717, 0.742], ["Sc", 0.1392, 0.2223, 0.0505]]}, "structure_after_r2scan": {"lattice_angstrom": [[10.828, 0.168, 0.223], [0.168, 11.132, 0.243], [0.223, 0.243, 10.887]], "sites_fractional": [["O", 0.6353, 0.9727, 0.8309], ["Sc", 0.9264, 0.257, 0.2378], ["Sc", 0.6841, 0.0879, 0.2473], ["Sc", 0.3408, 0.5623, 0.3282], ["O", 0.2459, 0.1553, 0.3918], ["O", 0.8979, 0.5007, 0.491], ["O", 0.0867, 0.0473, 0.9744], ["Sc", 0.8987, 0.1064, 0.4976], ["Sc", 0.348, 0.7881, 0.4763], ["Y", 0.5593, 0.7777, 0.8287], ["O", 0.0908, 0.3412, 0.1727], ["O", 0.008, 0.1684, 0.6194], ["Sc", 0.1903, 0.4305, 0.7995], ["Sc", 0.0032, 0.3566, 0.5527], ["O", 0.6117, 0.179, 0.0848], ["O", 0.7461, 0.3843, 0.9001], ["O", 0.0013, 0.2605, 0.4011], ["O", 0.3239, 0.9484, 0.3986], ["Sc", 0.3442, 0.6383, 0.6948], ["O", 0.2309, 0.8232, 0.6299], ["Sc", 0.0673, 0.5914, 0.4126], ["Sc", 0.6503, 0.312, 0.4266], ["O", 0.5775, 0.9537, 0.1997], ["O", 0.1769, 0.0546, 0.7485], ["O", 0.8364, 0.1308, 0.1326], ["Y", 0.3839, 0.5639, 0.9826], ["O", 0.3923, 0.12, 0.6096], ["Y", 0.5176, 0.0295, 0.9982], ["O", 0.1747, 0.5875, 0.6963], ["Sc", 0.9666, 0.9927, 0.112], ["O", 0.5838, 0.0082, 0.4839], ["O", 0.6345, 0.4839, 0.3822], ["Sc", 0.1863, 0.3187, 0.3324], ["O", 0.7829, 0.0067, 0.613], ["O", 0.565, 0.8221, 0.0252], ["O", 0.7815, 0.1908, 0.3683], ["O", 0.36, 0.6544, 0.1557], ["Sc", 0.6672, 0.8585, 0.5503], ["O", 0.6975, 0.6609, 0.1876], ["O", 0.2141, 0.7085, 0.3819], ["O", 0.1585, 0.5525, 0.2403], ["Y", 0.5993, 0.1076, 0.6711], ["Sc", 0.9494, 0.838, 0.3625], ["O", 0.9528, 0.6667, 0.2793], ["Y", 0.5798, 0.404, 0.7796], ["O", 0.1504, 0.4324, 0.472], ["Sc", 0.454, 0.2794, 0.1684], ["O", 0.3574, 0.7272, 0.8548], ["O", 0.9625, 0.2785, 0.9695], ["Sc", 0.9519, 0.7243, 0.9302], ["O", 0.0755, 0.8892, 0.231], ["O", 0.5038, 0.4215, 0.067], ["Sc", 0.9263, 0.4485, 0.8757], ["O", 0.6427, 0.2874, 0.6051], ["O", 0.3728, 0.9923, 0.8808], ["O", 0.1163, 0.4861, 0.9534], ["O", 0.3047, 0.8917, 0.1436], ["O", 0.8843, 0.5705, 0.0093], ["O", 0.5391, 0.2093, 0.3261], ["Sc", 0.3363, 0.1438, 0.7878], ["O", 0.9307, 0.6148, 0.7685], ["O", 0.9763, 0.7227, 0.5207], ["O", 0.5779, 0.5929, 0.9089], ["O", 0.0047, 0.8508, 0.7932], ["O", 0.5089, 0.2075, 0.8263], ["Sc", 0.7852, 0.2122, 0.9719], ["Sc", 0.4598, 0.8032, 0.1878], ["Sc", 0.2212, 0.025, 0.2467], ["Sc", 0.1822, 0.7445, 0.1819], ["O", 0.1089, 0.7449, 0.0141], ["Sc", 0.7218, 0.8295, 0.1362], ["Y", 0.6855, 0.5127, 0.06], ["O", 0.848, 0.8652, 0.9987], ["Sc", 0.7952, 0.5725, 0.3255], ["O", 0.4749, 0.7166, 0.353], ["Sc", 0.8212, 0.9402, 0.7891], ["O", 0.377, 0.4762, 0.7961], ["O", 0.0147, 0.9744, 0.4597], ["Sc", 0.0266, 0.5074, 0.1277], ["Y", 0.1769, 0.0286, 0.5568], ["O", 0.8532, 0.11, 0.8405], ["Sc", 0.4294, 0.0937, 0.4324], ["O", 0.3851, 0.5792, 0.5221], ["O", 0.742, 0.785, 0.7099], ["O", 0.503, 0.77, 0.6102], ["O", 0.6536, 0.5436, 0.6493], ["O", 0.7313, 0.7125, 0.4609], ["O", 0.3161, 0.1636, 0.1272], ["Sc", 0.5661, 0.6121, 0.4965], ["O", 0.065, 0.119, 0.1982], ["O", 0.2105, 0.2554, 0.8674], ["O", 0.8191, 0.9245, 0.2617], ["Sc", 0.0693, 0.7333, 0.6685], ["Sc", 0.0336, 0.1711, 0.8074], ["Sc", 0.8168, 0.6272, 0.6219], ["O", 0.3546, 0.3879, 0.2876], ["Y", 0.2042, 0.8936, 0.8809], ["O", 0.8492, 0.4304, 0.2121], ["O", 0.0264, 0.3659, 0.7383], ["Sc", 0.1434, 0.2144, 0.0457]]}, "run_times": ["r²SCAN and HSE06 on the channel in our DFT code, 2 runs (3 to 12 atoms): 8 to 30 s each on 16 vCPUs (AMD EPYC, Intel Xeon).", "melt and quench of the film with PET-MAD, 16 runs (127 atoms): 1,062 to 2,477 s each on 4 vCPUs (AMD EPYC, Intel Xeon).", "relaxation of the sheet on the film with PET-MAD and D3, 16 runs (163 atoms): 277 to 875 s each on 4 vCPUs (AMD EPYC, Intel Xeon).", "r²SCAN+rVV10 relaxation of the stack in our DFT code, 16 runs (163 atoms): 62 to 233 s each on 16 vCPUs (AMD EPYC, Intel Xeon).", "melt, quench and vibrations of the glass with PET-MAD, on its energy's gradient, 6 runs (100 atoms): 3,482 to 4,461 s each on 4 vCPUs (AMD EPYC).", "r²SCAN relaxation of the glass in our DFT code, 6 runs (100 atoms): 92 to 617 s each on 16 vCPUs (AMD EPYC, Intel Xeon).", "levels of the glass in our DFT code, once with HSE06 and twice with dielectric-dependent PBE0, 6 runs (100 atoms): 216 to 330 s each on 16 vCPUs (AMD EPYC, Intel Xeon)."]}